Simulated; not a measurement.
{"formula": "CaY2O4", "space_group": "Fd-3m", "property": "Bader charges", "method": {"name": "r²SCAN, with Bader's analysis of the density", "program": "our DFT code", "known_error": "In our tests on over 100 crystals, our DFT code's and VASP's mean charges of an element differed by 0.01 e in the median, and by about 0.3 e at most, in perchlorates, where our DFT code's match a calculation with all the electrons."}, "notes": ["A Bader charge is not an oxidation state: in a salt it's usually smaller, and in an alloy it also counts how the atoms share the space.", "Our own script averages the atoms' charges, and gives any maximum of the density on a bond between two like atoms of a non-metal or metalloid to those atoms.", "The remaining notes are on the crystal's structure and ground state.", "The gap in r²SCAN is typically 20 to 30% too narrow, by our tests."], "structure": {"origin_choice": 2, "cell": {"a": 9.6}, "sites": [["Ca", "8a", 0.125, 0.125, 0.125], ["Y", "16d", 0.5, 0.5, 0.5], ["O", "32e", 0.263, 0.263, 0.263]], "relaxed_in": "r²SCAN", "starting_structure": "a calculated one from the Materials Project"}, "values": {"mean_charges_e": {"Ca": 1.59, "Y": 2.18, "O": -1.49}, "mean_basin_volumes_Å3": {"Ca": 14.4, "Y": 12.5, "O": 17.8}}, "ground_state": {"method": "r²SCAN", "program": "our DFT code", "energy_above_hull_meV_per_atom": 57, "magnetic_order": "none"}, "run_times": {"this_property": ["Our DFT code, r²SCAN single point with Bader charges (14 atoms, 6×6×6 k-mesh): 8 s on 4 vCPUs (AMD EPYC)."]}}